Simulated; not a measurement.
{"formula": "In4SbAs3", "space_group": "P-43m", "property": "surface energy and work function", "of": {"face": "(1 1 1)", "terminations": ["half a plane of In, with In at 0.12 Å beneath it as cut", "half a plane of In, with SbAs3 at 2.65 Å beneath it as cut"]}, "method": {"name": "r²SCAN+rVV10 on a slab", "program": "dft", "known_error": "In our r²SCAN tests, work functions were 0.2 eV too low on average and up to 0.7 (37 faces of 16 crystals), and five elements' mean surface energies within 21% of measurement; compounds' are untested."}, "notes": ["The surface stress is rough: in our test on one face of a metal, it went from 0.8 to 1.9 N/m with the mesh and the thickness.", "The cut leaves half of one plane on each side, and a face that ends in a whole plane can have very different values.", "The cut breaks 6.8 In–As (2.65 Å) and 3.8 In–Sb (2.77 Å) bonds per nm², for the two new faces together.", "The slab's two sides differ, so its energy and stress are their means, and any pair of numbers is in the order of the terminations.", "The slab is bare and stoichiometric. A learned potential (PET-OMat) chose its cut and starting positions, from which r²SCAN+rVV10 relaxed it, with its middle held. A reconstruction may have been missed, and no other thickness was tried.", "The values leave out spin–orbit coupling."], "caution": "Some of these results are doubtful; see the notes after them.", "structure": {"cell": {"a": 6.195}, "sites": [["In", "4e", 0.2582, 0.2582, 0.2582], ["Sb", "1a", 0, 0, 0], ["As", "3c", 0, 0.5, 0.5]], "relaxed_in": "r²SCAN+rVV10", "starting_structure": "an ordered model of a disordered alloy, made by putting other elements into a structure from the Materials Project or the Crystallography Open Database and relaxing it with the learned potential PET-OMat", "slab": {"atoms": 48, "thickness_A": 10.7, "surface_cell": {"a": 8.76, "b": 15.17, "gamma": 90.0}}}, "values": {"mean_surface_energy_J_per_m2": 0.84, "work_function_eV": [4.68, 4.56], "mean_tensile_surface_stress_averaged_over_directions_N_per_m": 0.9, "outer_atoms_move_out_from_slab_middle_A": [{"In": -0.85}, {"In": {"least": -1.16, "greatest": -0.83}}]}, "ground_state": {"method": "r²SCAN+rVV10", "program": "dft", "energy_above_hull_meV_per_atom": 18, "magnetic_order": "none"}, "notes_on_the_results": {"notes": ["Relaxing forms new Sb–As bonds of 2.71 Å.", "It moves In atoms by up to 2.8 Å, so the values are of a face that has rearranged, and may no longer end as it was cut.", "Another cut of this face gives 0.91 J/m², as the mean of its two sides.", "The remaining notes are on the crystal's structure and ground state.", "The ground state's bands, in r²SCAN+rVV10, touch or overlap only slightly, and that functional can close a real gap."]}, "run_times": {"this_property": ["The learned potential PET-OMat, first guess at the structure, which DFT may not use (8 atoms): 10 s on 4 vCPUs (AMD EPYC).", "The learned potential PET-OMat, screening and relaxations of candidate slabs, 3 runs (at most 112 atoms): from 55 s (1 face) to 3.7 min (9 faces) on 16 vCPUs (Intel Xeon), summing to 5.8 min.", "r²SCAN+rVV10 relaxation in a fixed cell, 5 runs (cell with vacuum): from 49 s (24 atoms, 30 k-points, 4 steps) to 4.5 min (48 atoms, 18 k-points, 14 steps) on 16 vCPUs (AMD EPYC), summing to 13 min.", "r²SCAN+rVV10 single point, 7 runs: from 32 s (16 atoms, 495 k-points) to 2.6 min (48 atoms, 28 k-points, cell with vacuum) on 16 vCPUs (AMD EPYC), summing to 10 min.", "r²SCAN+rVV10 single point, 2 runs (8 atoms): 77 s (931 k-points) and 81 s (945 k-points) on 4 vCPUs (AMD EPYC).", "r²SCAN+rVV10 single point with band energies, 3 runs (cell with vacuum): from 72 s (24 atoms, 63 k-points, bands at 16 k-points) to 2.8 min (48 atoms, 45 k-points, bands at 14 k-points) on 16 vCPUs (AMD EPYC), summing to 6.7 min.", "Together these used 9.8 vCPU-hours.", "These runs were for 5 cuts of its faces together."]}}